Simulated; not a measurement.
{"formula": "Tl2HgSnSe4", "space_group": "I-42m", "property": "Raman spectrum", "method": {"name": "harmonic modes at Γ, from force constants by displacements in r²SCAN+rVV10, and Born charges and Raman tensors by perturbation theory in r²SCAN, with Placzek's formula for a powder's areas at 532 nm and 300 K, off resonance", "program": "The DFT code, with our own scripts for the modes, their symmetries and their areas", "known_error": "In our tests on 40 insulators, half of 110 measured Raman lines were met within 1.4%, and nine in ten within 7%; the line of largest area was the one that is measured strongest in 8 of 10 crystals (whose spectra we took from memory), and no efficiency was set against a measured one."}, "notes": ["Strongest means of largest area. Widths aren't calculated, and a narrow line may stand taller.", "Only a few kinds of bond are examined in naming a mode's motion, so it may also stretch others.", "The vibrations are calculated without spin–orbit coupling, which can shift them with such heavy atoms.", "Stability away from Γ wasn't calculated.", "The remaining notes are on the crystal's structure and ground state.", "Without spin–orbit coupling, a narrow gap in r²SCAN+rVV10 of a compound of Sb, Te, Hg or Tl can be too wide as well as too narrow."], "caution": "Some of these results are doubtful; see the notes after them.", "structure": {"cell": {"a": 8.029, "c": 6.931}, "sites": [["Tl", "4c", 0, 0.5, 0], ["Hg", "2a", 0, 0, 0], ["Sn", "2b", 0, 0, 0.5], ["Se", "8i", 0.1749, 0.1749, 0.2681]], "relaxed_in": "r²SCAN+rVV10", "starting_structure": "a calculated one from the Materials Project"}, "values": {"lines_allowed_by_symmetry": 13, "strongest_line_cm-1": 187, "strongest_line_percent_of_area": 48, "strongest_line_efficiency_1e-9_per_cm_per_sr": 12000, "total_efficiency_1e-9_per_cm_per_sr": 24000, "lines": [{"frequency_cm-1": 25, "symmetry": "B2", "area_percent_of_strongest": null, "kinetic_energy_and_motion": "Tl 61%, Se 18%"}, {"frequency_cm-1": 28, "symmetry": "E", "area_percent_of_strongest": null, "kinetic_energy_and_motion": "Tl 89%"}, {"frequency_cm-1": 30, "symmetry": "E", "area_percent_of_strongest": null, "kinetic_energy_and_motion": "Hg 66%, Tl 16%"}, {"frequency_cm-1": 54, "symmetry": "E", "area_percent_of_strongest": 12, "kinetic_energy_and_motion": "Tl 52%, Se 26%, Sn 21%"}, {"frequency_cm-1": 96, "symmetry": "E", "area_percent_of_strongest": 8, "kinetic_energy_and_motion": "Se 83%"}, {"frequency_cm-1": 98, "symmetry": "B2", "area_percent_of_strongest": "<1", "kinetic_energy_and_motion": "Hg 47%, Se 32%, Sn 21%"}, {"frequency_cm-1": 98, "symmetry": "B1", "area_percent_of_strongest": 45, "kinetic_energy_and_motion": "Se 100%"}, {"frequency_cm-1": 114, "symmetry": "E", "area_percent_of_strongest": 32, "kinetic_energy_and_motion": "Se 88%; stretches Hg–Se"}, {"frequency_cm-1": 140, "symmetry": "B2", "area_percent_of_strongest": "<1", "kinetic_energy_and_motion": "Se 66%, Hg 18%, Sn 16%; stretches Hg–Se"}, {"frequency_cm-1": 142, "symmetry": "A1", "area_percent_of_strongest": 5, "kinetic_energy_and_motion": "Se 100%; stretches Hg–Se"}, {"frequency_cm-1": 187, "symmetry": "A1", "area_percent_of_strongest": 100, "kinetic_energy_and_motion": "Se 100%; stretches Sn–Se"}, {"frequency_cm-1": 221, "symmetry": "E", "area_percent_of_strongest": 7, "kinetic_energy_and_motion": "Se 56%, Sn 43%; stretches Sn–Se"}, {"frequency_cm-1": 237, "symmetry": "B2", "area_percent_of_strongest": "<1", "kinetic_energy_and_motion": "Se 54%, Sn 43%; stretches Sn–Se"}], "optical_modes_by_where_symmetry_allows_them": {"Raman": "2A1 + B1", "Raman and infrared": "4B2 + 6E", "neither Raman nor infrared": "2A2"}, "mean_electronic_permittivity": 9.26}, "ground_state": {"method": "r²SCAN+rVV10", "program": "dft", "energy_above_hull_meV_per_atom": 0, "magnetic_order": "none"}, "notes_on_the_results": {"notes": ["Its lines under 50 cm⁻¹ aren't counted among the strongest, in the shares or in the efficiencies. They lie close to the laser's own line, and their areas go nearly as the inverse square of an unsure frequency. As calculated, and in percent of the strongest line above 50 cm⁻¹, those areas are 8 at 25, 32 at 28 and 64 at 30 cm⁻¹.", "In the vibration at 187 cm⁻¹, with the largest move of an atom taken as 0.1 Å, the first-order changes of length include +0.10 Å for Sn–Se (2.55 Å long) and +0.04 Å for Hg–Se (2.72 Å long).", "With a least direct gap of only 0.94 eV in r²SCAN+rVV10, the Raman strengths are rough, and in our test a gap of 1.2 eV gave ZnO the wrong strongest line. They grow fast as a gap narrows, so any error in the gap shows in them, and a laser of 2.33 eV that is near the real gap, or above it, gives other strengths, by resonance.", "Polar modes are given at their transverse frequencies, with only the Raman area that is scattered within about 15 cm⁻¹ of those. Their longitudinal and oblique waves scatter at other frequencies, up to 248 cm⁻¹, and are left out of the lines, the total and the shares."]}, "run_times": {"this_property": ["r²SCAN+rVV10 finite-difference Γ-point phonons with their ground state, 2 runs (8 atoms): 47 s (5×5×5 k-mesh) and 1.9 min (360 k-points) on 16 vCPUs (AMD EPYC).", "r²SCAN DFPT permittivity and Born charges with their ground state (8 atoms, 5×5×5 k-mesh, 7×7×7 k-mesh for the density and further k-points of its own for the field's response): 2.6 min on 4 vCPUs (Intel Xeon 6975P-C).", "r²SCAN DFPT Raman tensors and χ⁽²⁾ with their ground state (8 atoms, 4×4×4 k-mesh, 6×6×6 k-mesh for the density and further k-points of its own for the field's response): 5.9 min on 16 vCPUs (AMD EPYC).", "Together these used 2.5 vCPU-hours."]}}